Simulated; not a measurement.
{"formula": "KAlMo2O8", "space_group": "P-3m1", "property": "electric field gradients and quadrupole couplings", "method": {"name": "r²SCAN", "program": "dft", "known_error": "In our tests on 74 crystals, 83 quadrupole couplings of various elements lay typically 10% from the measured ones, and within 25% four times in five, though small ones can be far off."}, "notes": ["The gradients are for atoms at rest. Vzz is the tensor's principal value of largest size. A coupling is the size of eQVzz/h, for the isotope's tabulated quadrupole moment Q (Stone, IAEA, INDC(NDS)-0833, 2021). A site's number counts its element's sites in the structure's order.", "The remaining notes are on the crystal's structure and ground state.", "In a wide-gap oxide of Ti, V, Nb, Ta, Mo or W, the gap in r²SCAN is typically 0 to 15% below the measured edge of absorption, by our tests."], "values": {"sites": {"K": {"Vzz_1e21_V_per_m2": -2.63, "asymmetry": 0.0, "isotope": "39K", "quadrupole_coupling_size_MHz": 3.83, "highest_NQR_line_MHz": 1.91}, "Al": {"Vzz_1e21_V_per_m2": -0.118, "asymmetry": 0.0, "Vzz_axis": "along c", "isotope": "27Al", "quadrupole_coupling_size_MHz": 0.419, "highest_NQR_line_MHz": 0.126}, "Mo": {"Vzz_1e21_V_per_m2": 2.41, "asymmetry": 0.0, "isotope": "95Mo", "quadrupole_coupling_size_MHz": 1.28, "highest_NQR_line_MHz": 0.385}, "O1": {"Vzz_1e21_V_per_m2": 1.13, "asymmetry": 0.0, "isotope": "17O", "quadrupole_coupling_size_MHz": 0.699, "highest_NQR_line_MHz": 0.21}, "O2": {"Vzz_1e21_V_per_m2": 4.08, "asymmetry": 0.34, "isotope": "17O", "quadrupole_coupling_size_MHz": 2.53, "highest_NQR_line_MHz": 0.742}}}, "structure": {"cell": {"a": 5.554, "c": 7.024}, "sites": [["K", "1a", 0, 0, 0], ["Al", "1b", 0, 0, 0.5], ["Mo", "2d", "1/3", "2/3", 0.2618], ["O", "2d", "1/3", "2/3", 0.0166], ["O", "6i", 0.158, 0.842, 0.341]], "relaxed_in": "r²SCAN", "starting_structure": "a calculated one from the Materials Project"}, "ground_state": {"method": "r²SCAN", "program": "dft", "energy_above_hull_meV_per_atom": 0, "magnetic_order": "none"}, "notes_on_the_results": {"notes": ["By Löwdin's projections, Al's p orbital along the axis of Vzz holds 0.45 electrons, and the two across it 0.42 each on average. These counts move charge from anions to cations, so they compare only between sites with like neighbours, and to about 0.03 electron. In our tests an imbalance of under 0.2 electron followed the gradient poorly."]}, "run_times": {"this_property": ["r²SCAN single point with electric field gradients (12 atoms, 288 k-points): 10 s on 4 vCPUs (AMD EPYC).", "r²SCAN single point (12 atoms, 288 k-points): 11 s on 4 vCPUs (AMD EPYC).", "Together these used 84 vCPU-seconds."]}}